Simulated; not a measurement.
{"formula": "Y(SeO4)F", "space_group": "C2/m", "property": "spin–orbit splittings at the band edges", "method": {"name": "r²SCAN with spin–orbit coupling", "program": "dft", "known_error": "In our tests on 11 semiconductors with no atom heavier than tellurium, r²SCAN's split-off energies were typically 5% under the measured ones (in Carrier and Wei, arXiv:cond-mat/0403409), while its gaps are usually too narrow, and its spin splittings have had only one test against measurement (Sakano et al., arXiv:1205.3005)."}, "notes": ["The bands, and so the gap, were made self-consistent with spin–orbit coupling, with no atom moved.", "The crystal has an inversion, which with time reversal keeps every level twofold, so no band's spins are split.", "Coordinates of k are in the reciprocal axes of the conventional cell.", "The remaining notes are on the crystal's structure and ground state.", "The gap in r²SCAN is typically 20 to 30% too narrow, by our tests."], "values": {"r²SCAN_gap_without_the_coupling_eV": 5.06, "r²SCAN_gap_with_the_coupling_eV": 5.06, "valence_top_at": "near k = (0.31, 0.64, −0.15)", "conduction_bottom_at": "Γ", "valence_spin_splitting_meV": 0, "valence_spin_splitting_coefficient_α_eV_Å": 0, "conduction_spin_splitting_meV": 0, "conduction_spin_splitting_coefficient_α_eV_Å": 0}, "structure": {"cell": {"a": 9.065, "b": 7.114, "c": 6.657, "beta": 106.1}, "sites": [["Y", "4i", 0.2053, 0, 0.1199], ["Se", "4i", 0.35, 0, 0.7188], ["O", "4i", 0.2392, 0, 0.4824], ["O", "4i", 0.469, 0, 0.2686], ["O", "8j", 0.1922, 0.3228, 0.1438], ["F", "4i", 0.0226, 0, 0.8258]], "relaxed_in": "r²SCAN", "starting_structure": "a calculated one from the Alexandria database"}, "ground_state": {"method": "r²SCAN", "program": "dft", "energy_above_hull_meV_per_atom": 0, "magnetic_order": "none"}, "notes_on_the_results": {"notes": ["Without the coupling, neither edge is a threefold level that lies clear of the other bands, so no split-off energy is given."]}, "run_times": {"this_property": ["r²SCAN+SOC single point with band energies (14 atoms, 48 k-points, with a search for the band edges over many further k-points): 13 s on 16 vCPUs (AMD EPYC)."]}}